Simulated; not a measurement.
{"step": "CH3OH* → CH2OH* + H*", "covered_by": "CH2CHCHCH2*, 2 in the cell, or 1.8 a nm²", "face": "Mo(110)", "about": "Part of a network of reactions for the thermal atomic layer deposition of Mo on itself. The slab was cut from the crystal at rev-vdW-DF2's lattice (a = 3.149 Å), and is 6.7 Å thick, with its lowest 50% of atoms held. In rev-vdW-DF2's tests of this slab with Cl, CO and an adatom, a finer k-mesh than the energies' moved an energy of adsorption by up to 0.03 eV (1.5%), a wider cell (where the site was the same) by 0.02 eV (0.8%), and more held layers by 0.02 eV (0.9%), where the percentages are of those energies' mean size. ", "method": "Plane-wave PAW DFT in our DFT code. rev-vdW-DF2 made the structures and vibrations, from starts that learned potentials proposed, and r²SCAN+rVV10, optB88-vdW and RPBE are single points on those structures. optB88-vdW is close kin to rev-vdW-DF2, so their agreement shows little. RPBE has no dispersion, so it binds large fragments too weakly, to the slab and to each other. A star marks what is adsorbed. Energies are electronic, with no zero-point energy unless they say so. PET-MAD ran with D3 dispersion. The slab is Mo64, with its lowest 32 atoms held, in a cell of 1.12 nm² by 25 Å, with a dipole correction. Its k-mesh is 2×2 shifted for structures and 3×3 for energies, which are extrapolated from a Gaussian smearing of 0.2 eV. Each energy had a search for lower electronic states. rev-vdW-DF2's also tested for a magnet, and the other methods have spin only where it found one. In a bond or a structure the slab's atoms are marked (s) and the layer's (l), and z is from the slab's highest atom under the layer alone. Atoms count as bonded within 1.22 times the sum of their covalent radii plus 0.1 Å, and hollows of different stacking aren't told apart. Wavenumbers are with the slab held still, so by the reduced mass the stretch of a bond to one of its atoms is too low, by up to about half where that atom is much the lighter. The layer is held still too, so the stretch of a heavy atom's bond to one of its light atoms can be several times too low. The layer's copies are spectators, and whatever the equation names is added to them. Every structure has that same count, which stay whole on the slab but are arranged anew, and its energy is taken against the layer alone, as its own search arranged it, which needn't be the lowest way. What is added can squeeze the spectators into the rest of a small cell, which can cost more than on a wide face at this coverage. Only a metal atom that is added, bare or in a complex, may bond to spectators, and not if one of its ligands is their like. Any other bond to one counts as another species, and so as another step. Whether such a layer would form, or last at a process's temperature, isn't tested here. Each reactant and product is at its lowest found, in a cell of its own with the whole layer.", "the_layer_alone_in_rev-vdW-DF2": {"copies_by_their_bonds": {"C to 2 Mo (×4); H to 1 Mo": 1, "C to 1 Mo; C to 2 Mo (×2); C to 3 Mo; H to 1 Mo (×2)": 1}}, "search": "The learned potential PET-MAD began 18 scans and 40 guesses with the bonds half made, tried tops in 112 further arrangements of the spectators, and refined the lowest. DFT tried 3 of its lowest paths, and a lower one may exist. Moves between sites, of the spectators too, are taken to be faster than the step.", "known_errors": ["Against 15 barriers of small molecules on Ru, Rh, Ir and NiAl, derived from measurements (three are those of functionals that match molecular beams, one of them RPBE), the mean absolute error was 0.41 eV (46% of the mean size) in rev-vdW-DF2, 0.50 (55%) in r²SCAN+rVV10, 0.35 (39%) in optB88-vdW and 0.16 (18%) in RPBE. On average rev-vdW-DF2 put the 7 from the gas 0.56 eV (77%) too low, the 5 splittings on the surface 0.29 eV (31%) too low and the 3 recombinations 0.28 eV (22%) too high. In rev-vdW-DF2, 29 differences between them of over 0.2 eV (0.87 on average) were 58% off, and 86% had the right sign. So rev-vdW-DF2 missed our pass mark (0.2 eV and 25%, with differences under 50% off and 85% right in sign). RPBE met it. Trends between faces are barely tested. No measured case had a halogen, a precursor or a large ligand, or was on Mo or a silicide.", "That check is of clean faces. Among spectators only two values were checked, water's binding among O on Ru and CO's barrier to burning among O on Rh (with 0.44 of a layer, against the measured 0.5), and the mean absolute error was 0.18 eV (20% of the mean size) in rev-vdW-DF2, 0.33 (37%) in r²SCAN+rVV10, 0.18 (21%) in optB88-vdW and 0.27 (30%) in RPBE. These are too few for a pass.", "A lower arrangement may exist. A fragment that is no step's reactant has seldom had such a start.", "Of 161 random states and tops on covered faces, a search twice as long from another seed found one lower by over 0.1 eV for 29 (18%), by 1.12 eV at most, and only a higher one for 25. It found one for 1 of the 2 that had none.", "In 14 random cases with no spin in the narrower cells, VASP's r²SCAN+rVV10 gave the saddles' heights over their two ends within 0.008 eV of this program's on average (1.0% of their mean size), and 0.04 eV at worst."], "outcome": "The top is a saddle that was converged on DFT's forces, with a negative curvature along its mode. DFT relaxations from its two sides gave the structures before and after it. Those could stop at 0.05 eV/Å, so either may be a shelf and no true minimum.", "top_above_the_reactants_eV": {"covered": {"rev-vdW-DF2": 0.76, "r²SCAN+rVV10": 0.78, "optB88-vdW": 0.85, "RPBE": 0.95, "range": "0.19 eV, 23% of their mean size (0.09 eV without RPBE)"}, "clean": {"rev-vdW-DF2": 0.69, "r²SCAN+rVV10": 0.72, "optB88-vdW": 0.78, "RPBE": 0.91}}, "top_above_the_free_molecule_eV": {"covered": {"rev-vdW-DF2": 0.04, "r²SCAN+rVV10": -0.05, "optB88-vdW": 0.09, "RPBE": 0.91, "range": "0.96 eV, 352% of their mean size (0.14 eV without RPBE)", "signs": "differ"}, "clean": {"rev-vdW-DF2": -0.15, "r²SCAN+rVV10": -0.25, "optB88-vdW": -0.09, "RPBE": 0.63}}, "top_above_the_products_eV": {"covered": {"rev-vdW-DF2": 1.5, "r²SCAN+rVV10": 1.67, "optB88-vdW": 1.46, "RPBE": 1.35, "range": "0.32 eV, 21% of their mean size (0.21 eV without RPBE)"}, "clean": {"rev-vdW-DF2": 1.25, "r²SCAN+rVV10": 1.38, "optB88-vdW": 1.25, "RPBE": 1.17}}, "reaction_energy_eV": {"covered": {"rev-vdW-DF2": -0.74, "r²SCAN+rVV10": -0.89, "optB88-vdW": -0.61, "RPBE": -0.4, "range": "0.49 eV, 74% of their mean size (0.28 eV without RPBE)", "signs": "agree"}, "clean": {"rev-vdW-DF2": -0.56, "r²SCAN+rVV10": -0.66, "optB88-vdW": -0.47, "RPBE": -0.26}}, "rise_of_the_top_from_the_clean_face_eV": {"rev-vdW-DF2": 0.19, "r²SCAN+rVV10": 0.2, "optB88-vdW": 0.18, "RPBE": 0.27, "range": "0.09 eV, 43% of their mean size (0.02 eV without RPBE)", "signs": "agree"}, "rates": {"about": "By transition-state theory, at kT/h over the highest in free energy of the top and the two sides, with no tunnelling, diffusion or count of equivalent paths. Where two fragments meet, a constant is per site, and is to be multiplied by both coverages. The adsorbate's atoms vibrate harmonically on a rigid slab, with imaginary modes and those under 50 cm⁻¹ raised to that, which understates the entropy of what is loosely bound. They leave out the layer's own vibrations and the entropy of its arrangements.", "°C": [200, 300, 400], "forward": {"rev-vdW-DF2_zero_point_change_to_the_top_eV": -0.18, "rev-vdW-DF2_prefactor_over_the_top_at_300_°C_per_s": "1.1e+12", "log10_rate_constant_per_s": {"rev-vdW-DF2": [5.8, 6.9, 7.7], "r²SCAN+rVV10": [5.6, 6.7, 7.5], "optB88-vdW": [4.8, 6.1, 7.0], "RPBE": [3.7, 5.2, 6.3], "range": [2.1, 1.7, 1.4], "range_without_RPBE": [1.0, 0.8, 0.7]}}, "backward": {"rev-vdW-DF2_zero_point_change_to_the_top_eV": 0.0, "rev-vdW-DF2_prefactor_over_the_top_at_300_°C_per_s": "1.4e+13", "log10_rate_constant_per_s": {"rev-vdW-DF2": [-2.9, -0.1, 1.9], "r²SCAN+rVV10": [-4.8, -1.6, 0.6], "optB88-vdW": [-2.5, 0.3, 2.2], "RPBE": [-1.3, 1.2, 3.0], "range": [3.5, 2.8, 2.4], "range_without_RPBE": [2.3, 1.9, 1.6]}}, "from_the_gas": {"about": "Of an ideal gas that is trapped at every collision, and then either leaves or takes this step, on 15 sites a nm². It assumes a free way to where the path begins, which may be a ready hole in the layer, so the real chance may be orders of magnitude lower.", "collisions_per_site_and_s_at_10_Pa": [14000.0, 13000.0, 12000.0], "log10_chance_per_collision_if_the_way_in_is_free": {"rev-vdW-DF2": [-3.5, -3.6, -3.6], "r²SCAN+rVV10": [-2.5, -2.7, -2.8], "optB88-vdW": [-4.0, -4.0, -3.9], "RPBE": [-12.7, -11.2, -10.0], "range": [10.2, 8.5, 7.2], "range_without_RPBE": [1.5, 1.3, 1.1]}}}, "in_rev-vdW-DF2": {"apart": {"CH3OH*": "O to 1 Mo", "CH2OH*": "C to 2 Mo; H to 1 Mo; O to 1 Mo", "H*": "H to 3 Mo"}, "along_the_path": {"before": {"eV_against_the_top_on_the_structures_mesh": -0.72, "parting_C1–H4_Å": 1.1, "bonded": "O to 1 Mo"}, "top": {"eV_against_the_top_on_the_structures_mesh": 0.0, "parting_C1–H4_Å": 1.46, "bonded": "C to 1 Mo; H to 1 Mo; O to 1 Mo"}, "after": {"eV_against_the_top_on_the_structures_mesh": -1.32, "parting_C1–H4_Å": 2.78, "bonded": "C to 2 Mo; H to 1 Mo; H to 3 Mo; O to 1 Mo"}}, "at_the_top": {"bonds_to_the_slab_Å": {"C1–Mo(s)": [2.44], "H4–Mo(s)": [1.85], "O5–Mo(s)": [2.3]}, "own_bonds_Å": {"C1–H2": 1.1, "C1–H3": 1.1, "C1–O5": 1.45, "O5–H6": 0.99}, "bader_charge_e": -0.4, "bader_charges_e": {"C1": 0.21, "H2": 0.04, "H3": 0.02, "H4": -0.13, "O5": -1.08, "H6": 0.54}, "work_function_eV": {"the_layer_alone": 3.86, "with_it": 3.6}, "wavenumbers_cm-1": "1096i 125 152 186 268 342 440 639 707 900 1029 1137 1268 1369 1618 2912 2974 3389", "to_the_nearest_spectators_Å": ["H2–H(l) 2.16", "H4–H(l) 2.63"], "structure_Å": "C1 0.00 0.00 2.20; H2 0.95 0.54 2.30; H3 -0.62 0.20 3.08; H4 -1.16 0.15 1.32; O5 0.35 -1.41 2.14; H6 -0.47 -1.95 2.22; Mo(s) -0.15 0.74 -0.12; Mo(s) 0.80 -1.83 -0.08; H(l) 0.71 2.67 2.51; H(l) -3.41 1.17 2.21"}}, "doubts": ["The barrier to getting through the layer from the gas has no estimate here, and may be what limits this step."], "run_times": ["a search for a fragment's layers with the learned potential PET-MAD (114 atoms): 840 s on 16 vCPUs (AMD EPYC).", "anneals by molecular dynamics, and relaxations with a learned potential, and not DFT (84 atoms): 120 s on one shared H100.", "relaxations with a learned potential, and not DFT (84 atoms): 2 s on one shared H100.", "rev-vdW-DF2 relaxation of a slab in our DFT code, 5 runs (84 atoms): 75 to 103 s each on 16 vCPUs (AMD EPYC, Intel Xeon).", "rev-vdW-DF2 single point on a slab in our DFT code, with a search for lower electronic states, 3 runs (84 to 90 atoms): 36 to 329 s each on 16 vCPUs (AMD EPYC).", "a search for a fragment's poses with the learned potential PET-MAD (70 atoms): 112 s on 16 vCPUs (AMD EPYC).", "a search for a step's saddles with the learned potential PET-MAD, 2 runs (70 to 90 atoms): 476 to 967 s each on 16 vCPUs (AMD EPYC, Intel Xeon).", "a search for a fragment's poses among spectators with the learned potential PET-MAD (90 atoms): 295 s on 16 vCPUs (AMD EPYC).", "rev-vdW-DF2 search for a saddle and its ends in our DFT code, with the learned potential PET-MAD choosing the steps (90 atoms): 1,269 s on 16 vCPUs (AMD EPYC).", "r²SCAN+rVV10 single point on a slab in our DFT code, with a search for lower electronic states, 2 runs (84 to 90 atoms): 217 to 325 s each on 16 vCPUs (AMD EPYC).", "optB88-vdW single point on a slab in our DFT code, with a search for lower electronic states, 2 runs (84 to 90 atoms): 54 to 94 s each on 16 vCPUs (AMD EPYC).", "RPBE single point on a slab in our DFT code, with a search for lower electronic states, 2 runs (84 to 90 atoms): 46 to 71 s each on 16 vCPUs (AMD EPYC, Intel Xeon).", "rev-vdW-DF2 force constants of an adsorbate by finite differences in our DFT code (90 atoms): 1,464 s on 16 vCPUs (Intel Xeon)."]}